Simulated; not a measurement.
{"case": "Al in place of Si at the interface of NiSi₂(110) on Si(110)", "method": "The results below are calculated by density functional theory, and not measured. Each follows the name of its functional. The learned potential PET-MAD relaxed 231 starting structures. From its lowest and displacements of the best, r²SCAN in our DFT code (PAW, 500 eV, Gaussian smearing of 0.1 eV) relaxed 17 to 0.02 eV/Å on a shifted 3×3 k-mesh, and gave the listed sites' values on 6×5. The slab has a dipole correction. Its two ends are held, at the distance that PET-MAD's relaxation or else the clean cell gave, unless r²SCAN's stress across it was over 0.3 GPa and so reset that. HSE06, also in our DFT code, ran on the whole cell at r²SCAN's structures. Its value is its difference from r²SCAN on 4×3, added to r²SCAN's. Taking that on 3×3 instead moves the energies and shifts that are given by up to 0.02 eV. For 2 of HSE06's sites our DFT code warned that a state with a gap or unpaired electrons might lie lower, which wasn't pursued. Band edges are the bulk crystal's in the same functional, placed in the cell by the potential at its atoms. For the lower density, only each region's lowest site, and any undistorted rival of a distorted one, were relaxed again by r²SCAN in a wider cell, with spin where they had it and values on 3×3. The meshes leave a change of under about 0.03 eV between the densities unresolved. A site has spin only where a moment is given. Nothing has spin–orbit coupling.", "check_against_measurements": "This method failed its check against measurements: r²SCAN missed 14 segregation and partition energies at silicides and germanides by 0.46 eV (root mean square), against 0.28 eV for guessing zero, though nearly all of those rest on one study each and about half weren't at equilibrium. Its shifts at the lowest site missed 22 measured changes in the effective barrier, mostly at unknown densities of dopant, by 0.26 eV, against 0.29 eV for guessing no change, and had the right sign for only 11 of the 15 that were 0.1 eV or more. No measurement tested the segregation energy from the semiconductor's interior, which site is lowest, the barriers themselves, or any value in HSE06 or at the lower density.", "numerical_checks": "In 24 cases at contacts, r²SCAN single points in VASP came within 0.08 eV of our DFT code's for one segregation energy each and any shift, and a finer k-mesh moved those by up to 0.04 eV. A longer search found no lower site for that energy but for a form of Se in Si that only a dense sheet can take. A slab thinner by a fifth moved four dopants' energies at one contact by up to 0.07 eV from the semiconductor's interior and 0.13 eV from the metal's.", "limits": "This is one ordered interface at 0 K, with one dopant atom in each cell. It has no steps, dislocations, vacancies, clusters or second phases, which can dominate a real sample, and nothing tests whether so much of the dopant would dissolve.", "interface": "Calculated figures here are r²SCAN's, unless another method is named. NiSi₂ (fluorite type, space group Fm-3m, with a = 5.39 Å before straining) is laid with its (110) face on Si(110), and its [0 0 1] direction along the semiconductor's [0 0 1]. The semiconductor has r²SCAN's own lattice, and the contact is strained to fit it, by +1.1% both along that direction and across it. That leaves it under a mean tension of 2.0 GPa, which a relaxed film lacks. That stress lowers a dopant's energy inside the contact by about 0.06 eV for each 5 Å³ that it adds, and does the opposite for one that shrinks the crystal. The Si ends in a plane of 6 Si. The next plane has 6 Si and 3 Ni, and the one over it 6 Si and 3 Ni. The bonds from the semiconductor to the contact, up to 1.2 times the sum of the covalent radii, are 6 Si–Si of 2.37 to 2.61 Å and 3 Si–Ni of 2.37 Å. The slab has 29 Å of the semiconductor under 15 Å of the contact. The contact's far face is held on the strained crystal's sites, and is bare. Hydrogen closes every bond of the semiconductor's far face. The learned potential PET-MAD searched over where each crystal ends and how the two lie, with single atoms of Ni and Si added or removed, and r²SCAN relaxed 10 of its lowest structures. The lowest of those was taken. Short anneals with that potential then found no lower arrangement of the same atoms. The search may have missed a lower structure, and kept only abrupt ones, so any mixing or further reaction of the two crystals is left out. The structure wasn't compared with a measured one.", "definitions": "The segregation energy is that of the cell with Al on the lowest site found at the interface, less that with it on the lowest found in one side's interior, both in place of Si. It is negative where the dopant prefers the interface, which reaches from about 5.1 Å under the boundary to 3.8 Å over it. The boundary is the height at which Si, below, meets NiSi₂. The energies in sites count from that lowest site at the interface. Every cell is neutral and has one dopant, so in an interior too the dopants form a sheet. Its carriers can pass to the other side, 1 to 2 nm away, so that reference isn't a bulk crystal's at a set Fermi level. The shift is the doped cell's barrier for electrons less the clean cell's, from the electrostatic potential at the deep atoms of each side, so that it includes any band bending in the first 1 to 2 nm. The barrier for holes changes by as much the other way. A barrier lies between the Fermi level and a band edge of bulk Si, and is negative where the Fermi level is in that band. Al was also tried in place of Ni or as an interstitial, with DFT only where the potential put that near the lowest. Sites that replace different atoms are compared at the chemical potentials that the crystals Si and NiSi₂ set.", "warnings": ["Some of these results are doubtful; see the notes after them."], "dopant_density_in_1e14_per_cm2": 1.59, "segregation_energy_eV": {"from the interior of Si": {"r2SCAN": -1.87, "HSE06": -2.11}, "from the interior of NiSi₂": {"r2SCAN": 0.05, "HSE06": 0.03}}, "electron_barrier_shift_eV": {"r2SCAN": -0.02, "HSE06": -0.04}, "lowest_site_at_the_interface": {"relaxed_in": "r2SCAN", "place": "the first atomic layer of NiSi₂", "sort": "in place of Si", "height_over_the_boundary_A": 1.0, "neighbours": "3 Ni at 2.35 to 2.39 Å and 2 Si at 2.57 to 2.62 Å", "replaces_atom": 93}, "partition_energy_eV": {"inside NiSi₂ less inside Si": {"r2SCAN": -1.92, "HSE06": -2.15}}, "barriers_eV": {"r2SCAN": {"clean": {"for electrons": 0.33, "for holes": 0.45}, "doped": {"for electrons": 0.31, "for holes": 0.47}}, "HSE06": {"clean": {"for electrons": 0.46, "for holes": 0.69}, "doped": {"for electrons": 0.42, "for holes": 0.73}}}, "at_a_lower_density_in_r2SCAN": {"dopant_density_in_1e14_per_cm2": 0.8, "segregation_energy_eV": {"from the interior of Si": -1.87, "from the interior of NiSi₂": 0.02}, "electron_barrier_shift_eV": -0.01, "neighbours_at_the_interface": "3 Ni at 2.35 to 2.39 Å and 2 Si at 2.57 to 2.62 Å"}, "sites": [{"relaxed_in": "r2SCAN", "place": "the interior of Si", "sort": "in place of Si", "height_over_the_boundary_A": -16.4, "neighbours": "4 Si at 2.42 to 2.45 Å", "replaces_atom": 45, "counts_as_the_interface": false, "energy_eV": {"r2SCAN": 1.87, "HSE06": 2.11}, "raises_the_upper_ends_levels_against_the_lowers_by_eV": {"r2SCAN": -0.55}}, {"relaxed_in": "r2SCAN", "place": "the fifth atomic layer of Si", "sort": "in place of Si", "height_over_the_boundary_A": -8.7, "neighbours": "4 Si at 2.42 to 2.43 Å", "replaces_atom": 54, "counts_as_the_interface": false, "energy_eV": {"r2SCAN": 1.75}, "raises_the_upper_ends_levels_against_the_lowers_by_eV": {"r2SCAN": -0.48}}, {"relaxed_in": "r2SCAN", "place": "the third atomic layer of Si", "sort": "in place of Si", "height_over_the_boundary_A": -4.8, "neighbours": "4 Si at 2.41 to 2.45 Å", "replaces_atom": 86, "counts_as_the_interface": true, "energy_eV": {"r2SCAN": 1.57, "HSE06": 1.68}, "electron_barrier_shift_eV": {"r2SCAN": 0.45, "HSE06": 0.64}}, {"relaxed_in": "r2SCAN", "place": "the first atomic layer of Si", "sort": "in place of Si", "height_over_the_boundary_A": -0.9, "neighbours": "5 Si at 2.43 to 2.71 Å and 1 Ni at 2.45 Å", "replaces_atom": 90, "counts_as_the_interface": true, "energy_eV": {"r2SCAN": 0.78}, "electron_barrier_shift_eV": {"r2SCAN": 0.1}}, {"relaxed_in": "r2SCAN", "place": "the first atomic layer of NiSi₂", "sort": "in place of Si", "height_over_the_boundary_A": 0.9, "neighbours": "3 Ni at 2.45 to 2.47 Å and 5 Si at 2.46 to 2.77 Å", "replaces_atom": 91, "counts_as_the_interface": true, "energy_eV": {"r2SCAN": 0.47}, "electron_barrier_shift_eV": {"r2SCAN": 0.05}}, {"relaxed_in": "r2SCAN", "place": "the first atomic layer of NiSi₂", "sort": "in place of Si", "height_over_the_boundary_A": 1.0, "neighbours": "3 Ni at 2.35 to 2.39 Å and 2 Si at 2.57 to 2.62 Å", "replaces_atom": 93, "counts_as_the_interface": true, "energy_eV": {"r2SCAN": 0.0, "HSE06": 0.0}, "electron_barrier_shift_eV": {"r2SCAN": -0.02, "HSE06": -0.04}}, {"relaxed_in": "r2SCAN", "place": "the second atomic layer of NiSi₂", "sort": "in place of Si", "height_over_the_boundary_A": 2.8, "neighbours": "4 Ni at 2.35 to 2.45 Å", "replaces_atom": 95, "counts_as_the_interface": true, "energy_eV": {"r2SCAN": 0.0, "HSE06": 0.0}, "electron_barrier_shift_eV": {"r2SCAN": 0.03, "HSE06": 0.01}}, {"relaxed_in": "r2SCAN", "place": "the second atomic layer of NiSi₂", "sort": "in place of Si", "height_over_the_boundary_A": 2.9, "neighbours": "4 Ni at 2.35 to 2.41 Å and 4 Si at 2.64 to 2.66 Å", "replaces_atom": 96, "counts_as_the_interface": true, "energy_eV": {"r2SCAN": 0.18}, "electron_barrier_shift_eV": {"r2SCAN": 0.01}}, {"relaxed_in": "r2SCAN", "place": "the interior of NiSi₂", "sort": "in place of Si", "height_over_the_boundary_A": 8.5, "neighbours": "4 Ni at 2.39 to 2.42 Å and 6 Si at 2.68 to 2.71 Å", "replaces_atom": 134, "counts_as_the_interface": false, "energy_eV": {"r2SCAN": -0.05, "HSE06": -0.03}}], "change_in_an_electrons_potential_energy": {"about": "In r²SCAN, with the dopant on that lowest site: the median over the other atoms in slices of 4 Å, against the deep atoms of Si.", "height_over_the_boundary_A": [-29, -25, -21, -17, -14, -10, -6, -2, 2, 6, 9, 13, 16], "eV": [0.0, 0.0, 0.0, 0.0, 0.0, 0.0, 0.0, 0.02, 0.07, 0.03, 0.02, 0.02, 0.02]}, "structures": {"about": "Cartesian positions in Å, both relaxed in r²SCAN. The doped one has the lowest site at the interface, and began from PET-MAD's relaxed structure. Atoms count from 1.", "cell": [[3.8496, 5.4442, 0.0], [-7.6993, 5.4442, 0.0], [0.0, 0.0, 60.1069]], "boundary_z": 37.58, "held_atoms": [1, 2, 3, 4, 13, 14, 15, 16, 25, 26, 27, 28, 37, 38, 39, 40, 41, 42, 142, 143, 144, 145, 146, 147, 160, 161, 162, 163, 164, 165, 178, 179, 180, 181, 182, 183], "clean": ["Si -1.930 8.170 7.656", "Si -3.856 4.066 7.655", "Si -3.855 5.438 9.564", "Si -1.930 6.798 9.565", "Si -1.926 8.160 11.488", "Si -3.850 4.078 11.488", "Si -3.847 5.438 13.412", "Si -1.922 6.801 13.412", "Si -1.918 8.161 15.338", "Si -3.843 4.079 15.338", "Si -3.839 5.440 17.263", "Si -1.914 6.802 17.264", "Si 1.919 2.726 7.656", "Si -3.855 9.510 7.656", "Si 3.844 5.438 9.565", "Si -5.780 6.798 9.564", "Si 1.924 2.716 11.488", "Si -3.850 9.522 11.488", "Si 3.852 5.438 13.412", "Si -5.771 6.801 13.412", "Si 1.932 2.717 15.338", "Si -3.843 9.523 15.338", "Si 3.860 5.440 17.263", "Si -5.764 6.802 17.264", "Si -1.930 2.726 7.655", "Si -0.006 4.066 7.656", "Si -0.006 5.438 9.565", "Si 1.919 6.797 9.564", "Si -1.926 2.715 11.487", "Si -0.001 4.077 11.488", "Si 0.003 5.438 13.412", "Si 1.928 6.801 13.412", "Si -1.918 2.717 15.337", "Si 0.007 4.079 15.338", "Si 0.011 5.440 17.263", "Si 1.936 6.802 17.263", "H -1.930 7.302 6.440", "H -3.857 4.933 6.439", "H -5.780 7.303 6.439", "H -3.855 10.377 6.439", "H -1.929 1.858 6.439", "H -0.006 4.934 6.439", "Si -1.910 8.162 19.189", "Si -3.835 4.080 19.189", "Si -3.831 5.441 21.114", "Si -1.906 6.803 21.115", "Si -1.902 8.164 23.040", "Si -3.827 4.082 23.039", "Si -3.823 5.442 24.963", "Si -1.898 6.805 24.966", "Si -1.895 8.165 26.892", "Si -3.819 4.083 26.888", "Si -3.815 5.444 28.812", "Si -1.890 6.806 28.819", "Si -1.886 8.167 30.746", "Si -3.811 4.084 30.735", "Si 1.939 2.718 19.189", "Si -3.835 9.525 19.189", "Si 3.868 5.441 21.114", "Si -5.756 6.803 21.115", "Si 1.947 2.720 23.040", "Si -3.827 9.526 23.039", "Si 3.876 5.442 24.964", "Si -5.748 6.805 24.966", "Si 1.955 2.721 26.892", "Si -3.819 9.527 26.888", "Si 3.884 5.444 28.812", "Si -5.740 6.806 28.819", "Si 1.963 2.723 30.746", "Si -3.811 9.528 30.735", "Si -1.910 2.718 19.189", "Si 0.015 4.080 19.189", "Si 0.019 5.441 21.114", "Si 1.944 6.803 21.115", "Si -1.902 2.720 23.040", "Si 0.023 4.082 23.039", "Si 0.026 5.442 24.964", "Si 1.951 6.805 24.966", "Si -1.895 2.721 26.892", "Si 0.030 4.083 26.888", "Si 0.034 5.444 28.812", "Si 1.959 6.806 28.819", "Si -1.886 2.723 30.746", "Si 0.039 4.084 30.735", "Si -3.807 5.452 32.651", "Si -1.882 6.806 32.673", "Si -1.878 8.170 34.596", "Si -3.802 4.075 34.555", "Si -3.806 5.462 36.470", "Si -1.880 6.888 36.571", "Si -3.816 4.119 38.434", "Ni -1.894 8.180 38.553", "Si -3.820 6.965 38.587", "Ni -3.821 5.501 40.384", "Si -5.748 4.171 40.319", "Si -5.744 6.857 40.415", "Ni -1.900 8.260 42.276", "Si -3.824 6.905 42.245", "Si -3.822 9.593 42.256", "Si 3.893 5.452 32.651", "Si -5.732 6.806 32.673", "Si 1.972 2.726 34.596", "Si -3.802 9.519 34.555", "Si 0.044 0.018 36.470", "Si -5.730 6.888 36.571", "Si -3.816 9.563 38.434", "Ni 1.956 2.736 38.553", "Si 0.030 1.521 38.587", "Ni 0.028 0.057 40.383", "Si 1.951 4.171 40.319", "Si -1.894 1.413 40.415", "Ni 1.950 2.816 42.276", "Si 0.026 1.461 42.245", "Si 0.027 4.149 42.256", "Si 0.043 5.452 32.651", "Si 1.968 6.806 32.673", "Si -1.878 2.726 34.596", "Si 0.047 4.075 34.555", "Si 0.044 5.462 36.470", "Si -1.880 1.443 36.571", "Si 0.034 4.119 38.434", "Ni -1.894 2.736 38.553", "Si 0.030 6.965 38.587", "Ni 0.028 5.501 40.384", "Si -1.898 4.171 40.319", "Si -1.894 6.857 40.415", "Ni -1.900 2.816 42.276", "Si 0.026 6.905 42.245", "Si -3.822 4.149 42.256", "Ni 0.026 5.546 44.134", "Si -1.899 4.193 44.146", "Si -1.896 6.887 44.160", "Ni -1.894 2.823 46.050", "Si 0.030 6.910 46.032", "Si -3.815 4.171 46.030", "Ni 0.039 5.539 47.912", "Si -1.888 4.186 47.941", "Si -1.884 6.889 47.935", "Ni -1.880 2.807 49.835", "Si 0.043 6.892 49.826", "Si -3.804 4.172 49.820", "Ni 0.048 5.527 51.719", "Si -1.877 4.179 51.719", "Si -1.877 6.875 51.719", "Ni -1.876 2.805 53.607", "Si 0.049 6.901 53.607", "Si -3.801 4.153 53.607", "Ni 0.026 0.102 44.134", "Si 1.950 4.193 44.146", "Si -1.896 1.443 44.160", "Ni 1.956 2.823 46.050", "Si 0.030 1.466 46.032", "Si 0.034 4.171 46.030", "Ni 0.039 0.095 47.912", "Si 1.962 4.186 47.941", "Si -1.884 1.445 47.935", "Ni 1.969 2.807 49.835", "Si 0.043 1.447 49.826", "Si 0.045 4.173 49.820", "Ni 0.048 0.083 51.719", "Si 1.972 4.179 51.719", "Si -1.877 1.431 51.719", "Ni 1.974 2.805 53.607", "Si 0.049 1.457 53.607", "Si 0.049 4.153 53.607", "Ni -3.823 5.546 44.134", "Si -5.749 4.193 44.146", "Si -5.745 6.887 44.160", "Ni -1.894 8.267 46.050", "Si -3.820 6.910 46.032", "Si -3.815 9.616 46.030", "Ni -3.811 5.539 47.912", "Si -5.737 4.186 47.941", "Si -5.733 6.889 47.935", "Ni -1.880 8.252 49.835", "Si -3.806 6.892 49.826", "Si -3.804 9.617 49.820", "Ni -3.802 5.527 51.719", "Si -5.727 4.179 51.719", "Si -5.727 6.875 51.719", "Ni -1.876 8.249 53.607", "Si -3.801 6.901 53.607", "Si -3.801 9.598 53.607"], "doped": ["Si -1.930 8.170 7.659", "Si -3.856 4.066 7.659", "Si -3.855 5.438 9.567", "Si -1.930 6.798 9.568", "Si -1.926 8.161 11.490", "Si -3.851 4.078 11.490", "Si -3.848 5.440 13.413", "Si -1.923 6.802 13.414", "Si -1.920 8.164 15.338", "Si -3.844 4.081 15.338", "Si -3.841 5.444 17.262", "Si -1.916 6.805 17.263", "Si 1.919 2.726 7.659", "Si -3.855 9.510 7.659", "Si 3.844 5.438 9.568", "Si -5.780 6.798 9.568", "Si 1.923 2.717 11.490", "Si -3.851 9.522 11.491", "Si 3.851 5.440 13.413", "Si -5.773 6.802 13.414", "Si 1.930 2.720 15.338", "Si -3.844 9.526 15.338", "Si 3.858 5.444 17.262", "Si -5.766 6.805 17.263", "Si -1.930 2.726 7.659", "Si -0.006 4.066 7.659", "Si -0.006 5.438 9.568", "Si 1.919 6.797 9.567", "Si -1.926 2.716 11.489", "Si -0.002 4.077 11.491", "Si 0.001 5.440 13.413", "Si 1.927 6.802 13.414", "Si -1.920 2.720 15.338", "Si 0.005 4.081 15.338", "Si 0.008 5.444 17.262", "Si 1.933 6.805 17.263", "H -1.930 7.302 6.443", "H -3.857 4.933 6.442", "H -5.780 7.303 6.442", "H -3.855 10.377 6.443", "H -1.929 1.858 6.442", "H -0.006 4.934 6.443", "Si -1.913 8.168 19.187", "Si -3.838 4.085 19.188", "Si -3.835 5.447 21.111", "Si -1.909 6.809 21.113", "Si -1.906 8.171 23.037", "Si -3.831 4.088 23.037", "Si -3.827 5.451 24.960", "Si -1.902 6.812 24.963", "Si -1.899 8.175 26.888", "Si -3.823 4.092 26.885", "Si -3.819 5.456 28.806", "Si -1.894 6.816 28.814", "Si -1.889 8.179 30.740", "Si -3.814 4.095 30.728", "Si 1.936 2.723 19.187", "Si -3.838 9.529 19.188", "Si 3.865 5.447 21.112", "Si -5.759 6.809 21.113", "Si 1.943 2.727 23.038", "Si -3.831 9.533 23.037", "Si 3.872 5.451 24.960", "Si -5.752 6.812 24.964", "Si 1.951 2.731 26.889", "Si -3.824 9.536 26.886", "Si 3.880 5.454 28.809", "Si -5.744 6.816 28.816", "Si 1.959 2.735 30.742", "Si -3.815 9.539 30.733", "Si -1.913 2.723 19.187", "Si 0.012 4.085 19.188", "Si 0.015 5.447 21.111", "Si 1.940 6.809 21.113", "Si -1.906 2.727 23.038", "Si 0.019 4.088 23.037", "Si 0.022 5.451 24.960", "Si 1.947 6.812 24.964", "Si -1.899 2.730 26.889", "Si 0.026 4.092 26.885", "Si 0.030 5.454 28.808", "Si 1.955 6.815 28.816", "Si -1.890 2.734 30.742", "Si 0.034 4.095 30.732", "Si -3.811 5.469 32.642", "Si -1.883 6.820 32.669", "Si -1.895 8.183 34.595", "Si -3.805 4.073 34.533", "Si -3.798 5.445 36.434", "Si -1.871 6.919 36.582", "Si -3.787 4.153 38.448", "Ni -1.833 8.227 38.547", "Al -3.803 6.945 38.522", "Ni -3.805 5.491 40.416", "Si -5.733 4.179 40.326", "Si -5.718 6.870 40.396", "Ni -1.892 8.264 42.283", "Si -3.812 6.909 42.250", "Si -3.809 9.598 42.247", "Si 3.886 5.466 32.648", "Si -5.739 6.822 32.673", "Si 1.972 2.735 34.601", "Si -3.812 9.541 34.557", "Si 0.048 0.021 36.485", "Si -5.735 6.908 36.589", "Si -3.803 9.561 38.434", "Ni 1.926 2.784 38.547", "Si 0.037 1.554 38.606", "Ni 0.045 0.073 40.376", "Si 1.966 4.186 40.318", "Si -1.882 1.423 40.418", "Ni 1.964 2.826 42.273", "Si 0.048 1.470 42.242", "Si 0.040 4.154 42.255", "Si 0.040 5.461 32.649", "Si 1.961 6.819 32.670", "Si -1.874 2.729 34.601", "Si 0.046 4.088 34.559", "Si 0.036 5.474 36.475", "Si -1.880 1.451 36.583", "Si 0.022 4.151 38.439", "Ni -1.886 2.753 38.558", "Si 0.051 6.988 38.604", "Ni 0.036 5.513 40.387", "Si -1.884 4.182 40.330", "Si -1.892 6.875 40.401", "Ni -1.884 2.817 42.281", "Si 0.029 6.914 42.246", "Si -3.813 4.147 42.271", "Ni 0.035 5.551 44.133", "Si -1.890 4.196 44.148", "Si -1.890 6.890 44.161", "Ni -1.888 2.825 46.049", "Si 0.036 6.912 46.034", "Si -3.810 4.173 46.034", "Ni 0.041 5.539 47.912", "Si -1.885 4.187 47.942", "Si -1.881 6.889 47.936", "Ni -1.880 2.807 49.835", "Si 0.044 6.892 49.827", "Si -3.803 4.172 49.822", "Ni 0.048 5.527 51.719", "Si -1.877 4.179 51.719", "Si -1.877 6.875 51.719", "Ni -1.876 2.805 53.607", "Si 0.049 6.901 53.607", "Si -3.801 4.153 53.607", "Ni 0.042 0.107 44.130", "Si 1.962 4.199 44.145", "Si -1.883 1.444 44.160", "Ni 1.963 2.827 46.045", "Si 0.036 1.470 46.031", "Si 0.042 4.174 46.028", "Ni 0.042 0.096 47.909", "Si 1.964 4.188 47.941", "Si -1.881 1.445 47.934", "Ni 1.970 2.807 49.834", "Si 0.044 1.447 49.826", "Si 0.046 4.172 49.820", "Ni 0.048 0.083 51.719", "Si 1.972 4.179 51.719", "Si -1.877 1.431 51.719", "Ni 1.974 2.805 53.607", "Si 0.049 1.457 53.607", "Si 0.049 4.153 53.607", "Ni -3.815 5.549 44.145", "Si -5.739 4.195 44.151", "Si -5.732 6.893 44.155", "Ni -1.888 8.268 46.052", "Si -3.814 6.912 46.038", "Si -3.807 9.619 46.026", "Ni -3.808 5.540 47.915", "Si -5.735 4.187 47.943", "Si -5.730 6.890 47.932", "Ni -1.880 8.252 49.836", "Si -3.806 6.892 49.828", "Si -3.803 9.618 49.819", "Ni -3.802 5.527 51.719", "Si -5.727 4.179 51.719", "Si -5.727 6.875 51.719", "Ni -1.876 8.249 53.607", "Si -3.801 6.901 53.607", "Si -3.801 9.598 53.607"]}, "notes_on_the_results": {"warnings": ["On some of the other sites r²SCAN's Fermi level reaches a band edge, which limits their shifts.", "In r²SCAN a site about halfway to the interior of Si differs from the like site there by −0.12 eV, so that reference depends on its depth or its neighbours."]}, "run_times": ["r²SCAN relaxation in our DFT code, 19 runs (183 atoms): 166 to 487 s each on 16 vCPUs (AMD EPYC).", "search of the dopant's sites with the learned potential PET-MAD (183 atoms): 889 s on 16 vCPUs (AMD EPYC).", "r²SCAN single point in our DFT code, 25 runs (183 atoms): 129 to 511 s each on 16 vCPUs (AMD EPYC).", "HSE06 single point in our DFT code, 12 runs (183 atoms): 333 to 597 s each on 32 vCPUs (AMD EPYC, Intel Xeon).", "r²SCAN relaxation in our DFT code, 5 runs (366 atoms): 145 to 327 s each on 32 vCPUs (AMD EPYC, Intel Xeon).", "r²SCAN single point in our DFT code, 4 runs (366 atoms): 187 to 492 s each on 32 vCPUs (AMD EPYC).", "r²SCAN band edges of a bulk crystal in our DFT code, 2 runs (2 atoms): 5 s each on 16 vCPUs (AMD EPYC).", "HSE06 band edges of a bulk crystal in our DFT code (2 atoms): 7 s on 16 vCPUs (AMD EPYC)."]}